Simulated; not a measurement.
{"series": "dissociative adsorption, as the cover of the other sites changes (reaction: GaCl₃(g) → GaCl₂* + Cl*; crystal: Si; face: (001)-2×1; at the two atoms of one dimer (bare Si and bare Si))", "what_changes": "the cover of the other sites", "about": "These values are gathered from the members' own records, and the series may have further members that aren't given here. A pair of members is compared in the methods that have both. The methods disagree on it if two put it in opposite orders, each by more than any stated margin, and it's otherwise too close to tell if one is within that margin. Signs are counted likewise. A percentage is null where the mean size is within the margin. Agreement between methods doesn't show that they're right.", "quantities": [{"quantity": "the adsorption energy, in eV", "methods_and_checks": ["Plane-wave PAW DFT on slabs in the DFT code, with no zero-point terms. A learned potential proposed the structures, r²SCAN+rVV10 converged them, and any other method is a single point on those. This sort of step missed our check against measurements. Against 3 measured activation energies of hydrides' and HCl's sticking on Si(001) and Ge(001), with zero-point terms added and the lowest of our mechanisms for each, r²SCAN+rVV10 was off by 0.33 eV on average (98% of their mean size), and too low in each. On the same structures the error was 0.26 eV (77%) in HSE06-D3(BJ), 0.21 eV (62%) in rev-vdW-DF2, 0.19 eV (57%) in RPBE. An apparent activation energy of sticking is only a rough measure of the saddle's energy from the gas. RPBE has no dispersion term, so can put a state that dispersion binds, as it does a large adsorbed molecule, far too high. The methods' agreement is therefore also counted without it. A value “on a cluster” is a hybrid's on the slab, corrected to the named method on a cluster that is cut from it, and so isn't independent of that hybrid's."], "members": [{"member": "Cl", "note": "Its own record lists a doubt.", "r²SCAN+rVV10": -1.1, "HSE06-D3(BJ)": -1.22, "rev-vdW-DF2": -1.01, "RPBE": -0.08, "ωB97M-V on a cluster": -1.21}, {"member": "H", "note": "Its own record lists a doubt. A deeper minimum, in which a bond had already parted, isn't counted.", "r²SCAN+rVV10": -1.69, "HSE06-D3(BJ)": -1.83, "rev-vdW-DF2": -1.56, "RPBE": -0.66, "ωB97M-V on a cluster": -1.76}], "agreement": {"margin": 0.03, "all methods but RPBE and ωB97M-V on a cluster": {"on_each_member's_sign": {"agree": 2, "disagree": 0}, "on_each_pair's_order": {"agree": 1, "disagree": 0}}, "all methods": {"on_each_member's_sign": {"agree": 2, "disagree": 0}, "on_each_pair's_order": {"agree": 1, "disagree": 0}}, "HSE06-D3(BJ) against r²SCAN+rVV10": {"on_each_member's_sign": {"agree": 2, "disagree": 0}, "on_each_pair's_order": {"agree": 1, "disagree": 0}, "mean_difference": -0.13, "mean_absolute_difference_as_percent_of_the_mean_size": 9.3, "mean_absolute_difference_in_changes_between_members_as_percent_of_their_mean_size": 3.4}, "rev-vdW-DF2 against r²SCAN+rVV10": {"on_each_member's_sign": {"agree": 2, "disagree": 0}, "on_each_pair's_order": {"agree": 1, "disagree": 0}, "mean_difference": 0.11, "mean_absolute_difference_as_percent_of_the_mean_size": 7.9, "mean_absolute_difference_in_changes_between_members_as_percent_of_their_mean_size": 6.8}, "RPBE against r²SCAN+rVV10": {"on_each_member's_sign": {"agree": 2, "disagree": 0}, "on_each_pair's_order": {"agree": 1, "disagree": 0}, "mean_difference": 1.02, "mean_absolute_difference_as_percent_of_the_mean_size": 73.5, "mean_absolute_difference_in_changes_between_members_as_percent_of_their_mean_size": 1.7}, "ωB97M-V on a cluster against r²SCAN+rVV10": {"on_each_member's_sign": {"agree": 2, "disagree": 0}, "on_each_pair's_order": {"agree": 1, "disagree": 0}, "mean_difference": -0.09, "mean_absolute_difference_as_percent_of_the_mean_size": 6.5, "mean_absolute_difference_in_changes_between_members_as_percent_of_their_mean_size": 6.8}}}, {"quantity": "the reaction energy, in eV", "methods_and_checks": ["Plane-wave PAW DFT on slabs in the DFT code, with no zero-point terms. A learned potential proposed the structures, r²SCAN+rVV10 converged them, and any other method is a single point on those. This sort of step missed our check against measurements. Against 3 measured activation energies of hydrides' and HCl's sticking on Si(001) and Ge(001), with zero-point terms added and the lowest of our mechanisms for each, r²SCAN+rVV10 was off by 0.33 eV on average (98% of their mean size), and too low in each. On the same structures the error was 0.26 eV (77%) in HSE06-D3(BJ), 0.21 eV (62%) in rev-vdW-DF2, 0.19 eV (57%) in RPBE. An apparent activation energy of sticking is only a rough measure of the saddle's energy from the gas. RPBE has no dispersion term, so can put a state that dispersion binds, as it does a large adsorbed molecule, far too high. The methods' agreement is therefore also counted without it. A value “on a cluster” is a hybrid's on the slab, corrected to the named method on a cluster that is cut from it, and so isn't independent of that hybrid's."], "members": [{"member": "Cl", "note": "Its own record lists a doubt.", "r²SCAN+rVV10": -2.62, "HSE06-D3(BJ)": -2.76, "rev-vdW-DF2": -2.41, "RPBE": -1.48}, {"member": "H", "note": "Its own record lists a doubt. A deeper minimum, in which a bond had already parted, isn't counted.", "r²SCAN+rVV10": -2.85, "HSE06-D3(BJ)": -2.99, "rev-vdW-DF2": -2.67, "RPBE": -2.0, "ωB97M-V on a cluster": -2.96}], "agreement": {"margin": 0.03, "all methods but RPBE and ωB97M-V on a cluster": {"on_each_member's_sign": {"agree": 2, "disagree": 0}, "on_each_pair's_order": {"agree": 1, "disagree": 0}}, "all methods": {"on_each_member's_sign": {"agree": 2, "disagree": 0}, "on_each_pair's_order": {"agree": 1, "disagree": 0}}, "HSE06-D3(BJ) against r²SCAN+rVV10": {"on_each_member's_sign": {"agree": 2, "disagree": 0}, "on_each_pair's_order": {"agree": 1, "disagree": 0}, "mean_difference": -0.14, "mean_absolute_difference_as_percent_of_the_mean_size": 5.1, "mean_absolute_difference_in_changes_between_members_as_percent_of_their_mean_size": 0.0}, "rev-vdW-DF2 against r²SCAN+rVV10": {"on_each_member's_sign": {"agree": 2, "disagree": 0}, "on_each_pair's_order": {"agree": 1, "disagree": 0}, "mean_difference": 0.195, "mean_absolute_difference_as_percent_of_the_mean_size": 7.1, "mean_absolute_difference_in_changes_between_members_as_percent_of_their_mean_size": 13.0}, "RPBE against r²SCAN+rVV10": {"on_each_member's_sign": {"agree": 2, "disagree": 0}, "on_each_pair's_order": {"agree": 1, "disagree": 0}, "mean_difference": 0.995, "mean_absolute_difference_as_percent_of_the_mean_size": 36.4, "mean_absolute_difference_in_changes_between_members_as_percent_of_their_mean_size": 126.1}}}]}